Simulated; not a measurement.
{"formula": "Ba3Sc2TeO9", "space_group": "P6_3mc", "property": "Seebeck coefficient against doping and temperature", "of": {"carriers": "electrons"}, "method": {"name": "Boltzmann equation at a constant relaxation time, on HSE06's bands with spin–orbit coupling, as our own script fitted them to its levels and r²SCAN's", "program": "The DFT code and BoltzTraP2 26.3.1", "known_error": "In our only tests with gaps over 1 eV in r²SCAN, on three oxides and TiCoSb, whose gaps reach 2.2 eV, it fell short of all 14 measured coefficients, typically by a third. Our checks add no k-points between the lines that a note describes, so a value can occasionally be off by several times what they show, above all where many bands cross near an edge, as in a supercell."}, "notes": ["Each mass is that of one parabolic band with as many electrons and the same conductivity or Seebeck coefficient.", "The values without an axis are for grains of all orientations side by side.", "While one sign of carrier conducts, the coefficient depends on how the relaxation time changes with energy, and not on its length. The second set of values has scattering in proportion to the density of states, which in doped crystals missed measurements by more, nearly always falling short, and sometimes had the wrong sign.", "The highest power factor is sought among the dopings of 10¹⁷ to 10²¹ per cm³ that give the coefficient the carriers' own sign, and leave the Fermi level within 0.5 eV of the gap.", "Doping only moves the Fermi level in the static crystal's bands, which is crude at 10²¹ per cm³. Phonon drag and polarons are left out, and whether the crystal can be so doped or so heated isn't calculated.", "The remaining notes are on the crystal's structure and ground state.", "The gap in r²SCAN is typically 20 to 30% too narrow, by our tests."], "values": {"net_doping_per_cm3": [1e+18, 1e+19, 1e+20, 1e+21], "seebeck_coefficient_microvolt_per_K": {"300 K": [-465, -271, -106, -23], "600 K": [-558, -361, -176, -44], "900 K": [-614, -416, -224, -63]}, "seebeck_coefficient_with_scattering_by_density_of_states_microvolt_per_K": {"300 K": [-412, -220, null, 22], "600 K": [-498, -301, -116, 24], "900 K": [-550, -352, -160, 7]}, "seebeck_coefficient_by_axis_microvolt_per_K": {"a": {"300 K": [-466, -272, -107, -30], "600 K": [-563, -366, -182, -55], "900 K": [-622, -424, -233, -75]}, "c": {"300 K": [-464, -269, null, null], "600 K": [-550, null, null, null], "900 K": [null, null, null, null]}}, "conductivity_over_relaxation_time_1e18_per_ohm_m_s": {"300 K": [0.032, 0.32, 2.9, 15], "600 K": [0.027, 0.27, 2.5, 13], "900 K": [0.021, 0.21, 1.9, 11]}, "conductivity_over_relaxation_time_by_axis_1e18_per_ohm_m_s": {"a": {"300 K": [0.031, 0.31, 2.8, 17], "600 K": [0.027, 0.27, 2.5, 15], "900 K": [0.022, 0.21, 2.0, 12]}, "c": {"300 K": [0.033, 0.33, null, null], "600 K": [0.027, null, null, null], "900 K": [null, null, null, null]}}, "fermi_level_above_the_conduction_band_bottom_eV": {"300 K": [-0.08, -0.01, 0.08, 0.31], "600 K": [-0.21, -0.09, 0.05, 0.29], "900 K": [-0.38, -0.2, -0.01, 0.25]}, "conductivity_mass_in_electron_masses": {"300 K": [0.88, 0.89, 0.98, 1.9], "600 K": [1.0, 1.1, 1.1, 2.2], "900 K": [1.3, 1.3, 1.5, 2.6]}, "seebeck_mass_in_electron_masses": {"300 K": [0.8, 0.81, 0.83, 0.78], "600 K": [0.83, 0.83, 0.84, 0.74], "900 K": [0.85, 0.85, 0.85, 0.72]}, "highest_power_factor_over_relaxation_time_1e10_W_per_m_K2_s": {"300 K": 3.4, "600 K": 7.7, "900 K": 10}, "doping_at_that_power_factor_per_cm3": {"300 K": 6e+19, "600 K": 1e+20, "900 K": 2e+20}, "seebeck_coefficient_at_that_power_factor_microvolt_per_K": {"300 K": -138, "600 K": -159, "900 K": -174}, "gap_of_these_bands_eV": 4.97}, "structure": {"cell": {"a": 5.89, "c": 14.598}, "sites": [["Ba", "2a", 0, 0, 0], ["Ba", "2b", "1/3", "2/3", 0.1515], ["Ba", "2b", "1/3", "2/3", 0.836], ["Sc", "2a", 0, 0, 0.2405], ["Sc", "2b", "1/3", "2/3", 0.5986], ["Te", "2b", "1/3", "2/3", 0.4018], ["O", "6c", 0.1631, 0.8369, 0.6629], ["O", "6c", 0.1765, 0.8235, 0.3286], ["O", "6c", 0.4838, 0.5162, 0.4839]], "relaxed_in": "r²SCAN", "starting_structure": "a guess, made by putting other elements into another crystal's structure, and relaxing or resizing it with learned potentials"}, "ground_state": {"method": "r²SCAN", "program": "dft", "energy_above_hull_meV_per_atom": 0, "magnetic_order": "none"}, "notes_on_the_results": {"notes": ["The bands are r²SCAN's, corrected by a fit to HSE06's own levels at 24 k-points. Near the edges the fit misses a point that is left out of it by about 4 meV, on average.", "The bands have a gap of 4.97 eV, against a gap of 3.98 eV in r²SCAN with spin–orbit coupling.", "The sums count the calculated bands' states within 1.2 eV of the band edges, with BoltzTraP2's limit on the Fermi function's argument (fd._FD_XMAX) set to 60. For the second set, our script finds the mean squared velocity at each energy in bins of 0.005 meV, on up to eight randomly shifted k-meshes.", "BoltzTraP2 interpolated the bands from 63 k-points that symmetry leaves distinct, and misses further points near the edges by about 2 meV. The crystal's lattice planes lie up to 14.6 Å apart, so each k-point near a band edge was put on a line of 12 across the zone, at right angles to those planes. As a check, the sums were repeated with lines of half as many, and with a Fourier series that is smoother from one line to the next, each time with other random shifts. That changes the given tables of Seebeck coefficients and conductivities by 5% or less, with a coefficient's size taken as at least 86 μV/K and at most 500. Any that it changes by over 5%, or doesn't give, is null, as is an axis's coefficient wherever its conductivity is. So is any mass or power factor that rests on one, or itself changes by over 10%, or whose best doping isn't settled."]}, "run_times": {"this_property": ["r²SCAN+SOC single point with band energies, 4 runs (30 atoms, 32 k-points): from 31 s (bands at 27 k-points) to 87 s (bands at 16 k-points) on 16 vCPUs, summing to 3.3 min.", "Gaussian-process model of a hybrid's correction to the bands, 3 runs: 1 s each on 4 vCPUs (Intel Xeon), summing to 3 s.", "HSE06+SOC single point with band energies, 3 runs (30 atoms, 18 k-points, bands at 6 k-points, light settings): 8.3 to 11 min each on 32 vCPUs (Intel Xeon), summing to 30 min.", "r²SCAN+SOC single point with band energies (30 atoms, 32 k-points, bands at 47 k-points): 95 s on 16 vCPUs (Intel Xeon).", "BoltzTraP2, band interpolation and Boltzmann transport, 3 runs (30 atoms, 42 bands): from 35 s (36 irreducible k-points) to 51 s (63 irreducible k-points) on 4 vCPUs (AMD EPYC), summing to 2.0 min.", "Together these used 17 vCPU-hours."]}}